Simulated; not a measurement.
{"formula": "Sr2Ca2Pd3", "space_group": "C2/m", "property": "electric field gradients and quadrupole couplings", "method": {"name": "r²SCAN", "program": "our DFT code", "known_error": "In our tests on 74 crystals, 83 quadrupole couplings of various elements lay typically 10% from the measured ones, and within 25% four times in five, though small ones can be far off."}, "notes": ["The gradients are for atoms at rest. Vzz is the tensor's principal value of largest size. A coupling is the size of eQVzz/h, for the isotope's tabulated quadrupole moment Q (Stone, IAEA, INDC(NDS)-0833, 2021). A site's number counts its element's sites in the structure's order."], "caution": "Some of these results are doubtful; see the notes after them.", "values": {"sites": {"Sr": {"Vzz_1e21_V_per_m2": 4.9, "asymmetry": 0.3, "isotope": "87Sr", "quadrupole_coupling_size_MHz": 36.1, "highest_NQR_line_MHz": 5.97}, "Ca": {"Vzz_1e21_V_per_m2": -3.06, "asymmetry": 0.25, "Vzz_axis": "along b", "isotope": "43Ca", "quadrupole_coupling_size_MHz": 3.02, "highest_NQR_line_MHz": 0.643}, "Pd1": {"Vzz_1e21_V_per_m2": -12.3, "asymmetry": 0.03, "isotope": "105Pd", "quadrupole_coupling_size_MHz": 196, "highest_NQR_line_MHz": 58.6}, "Pd2": {"Vzz_1e21_V_per_m2": -10.0, "asymmetry": 0.77, "isotope": "105Pd", "quadrupole_coupling_size_MHz": 160, "highest_NQR_line_MHz": 44.0}}}, "structure": {"cell": {"a": 11.827, "b": 4.555, "c": 9.039, "beta": 129.05}, "sites": [["Sr", "4i", 0.0843, 0, 0.3829], ["Ca", "4i", 0.3224, 0, 0.9331], ["Pd", "2a", 0, 0, 0], ["Pd", "4i", 0.3523, 0, 0.327]], "relaxed_in": "r²SCAN", "starting_structure": "a calculated one from the Alexandria database"}, "ground_state": {"method": "r²SCAN", "program": "our DFT code", "energy_above_hull_meV_per_atom": 64, "magnetic_order": "none"}, "notes_on_the_results": {"notes": ["The gradient at Pd1 and Pd2 is what is left of large parts that cancel. In our repeats of gradients over 0.3 × 10²¹ V/m² that passed our other checks, our DFT code's and VASP's sizes differed by over a quarter at 3 of 36 sites of Pd and 12 of 55 of Pt.", "At Sr, Pd1 and Pd2, a coarser mesh of k-points may change the gradient by up to a quarter, or by 0.04 × 10²¹ V/m² where it is small."]}, "run_times": {"this_property": ["Our DFT code, r²SCAN single point with electric field gradients, 2 runs (7 atoms): 16 s (1,029 k-points) and 27 s (2,187 k-points) on 16 vCPUs (AMD EPYC)."]}}